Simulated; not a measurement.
{"formula": "CaHf2P3", "space_group": "P-3m1", "property": "electric field gradients and quadrupole couplings", "method": {"name": "r²SCAN", "program": "dft", "known_error": "In our tests on 74 crystals, 83 quadrupole couplings of various elements lay typically 10% from the measured ones, and within 25% four times in five, though small ones can be far off."}, "notes": ["The gradients are for atoms at rest. Vzz is the tensor's principal value of largest size. A coupling is the size of eQVzz/h, for the isotope's tabulated quadrupole moment Q (Stone, IAEA, INDC(NDS)-0833, 2021). A site's number counts its element's sites in the structure's order.", "Spin–orbit coupling is left out, which can move the gradients at and beside Hf. In our tests it moved some heavy elements' by next to nothing, and Bi's in Bi₂Se₃ by over half."], "caution": "Some of these results are doubtful; see the notes after them.", "values": {"sites": {"Ca": {"Vzz_1e21_V_per_m2": -0.25, "asymmetry": 0.0, "Vzz_axis": "along c", "isotope": "43Ca", "quadrupole_coupling_size_MHz": 0.249, "highest_NQR_line_MHz": 0.053}, "Hf": {"Vzz_1e21_V_per_m2": -2.48, "asymmetry": 0.0, "isotope": "177Hf", "quadrupole_coupling_size_MHz": 202, "highest_NQR_line_MHz": 43.3}, "P1": {"Vzz_1e21_V_per_m2": -1.0, "asymmetry": 0.0}, "P2": {"Vzz_1e21_V_per_m2": -0.5, "asymmetry": 0.0}}}, "structure": {"cell": {"a": 3.773, "c": 9.616}, "sites": [["Ca", "1a", 0, 0, 0], ["Hf", "2d", "1/3", "2/3", 0.344], ["P", "1b", 0, 0, 0.5], ["P", "2d", "1/3", "2/3", 0.8085]], "relaxed_in": "r²SCAN", "starting_structure": "a calculated one from the Open Quantum Materials Database"}, "ground_state": {"method": "r²SCAN", "program": "dft", "energy_above_hull_meV_per_atom": 0, "magnetic_order": "none"}, "notes_on_the_results": {"notes": ["At Hf, P1 and P2, a coarser mesh of k-points may change the gradient by up to a quarter, or by 0.04 × 10²¹ V/m² where it is small."]}, "run_times": {"this_property": ["r²SCAN single point with electric field gradients (6 atoms, 3,888 k-points): 17 s on 16 vCPUs (AMD EPYC).", "r²SCAN single point with electric field gradients (6 atoms, 2,023 k-points): 19 s on 4 vCPUs (AMD EPYC).", "Together these used 5.8 vCPU-minutes."]}}